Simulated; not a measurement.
{"formula": "CaYCuAg", "space_group": "F-43m", "property": "plasma frequency and Fermi velocity", "method": {"name": "r²SCAN", "program": "The DFT code and BoltzTraP2 26.3.1", "known_error": "In our tests on 28 metals, its plasma frequencies missed the measured ones by 13% in the median and were mostly too high, most of all in the magnets Fe and FeSn, at 1.7 and 2.6 times the measured."}, "notes": ["BoltzTraP2 interpolated the bands from 511 irreducible k-points. The sums over the Fermi surface are at 300 K, without spin–orbit coupling. The plasma frequency is Drude's, unscreened. All electrons are taken to have one mean free path λ, which isn't calculated. Correlations that make electrons heavier are left out."], "structure": {"cell": {"a": 7.13}, "sites": [["Ca", "4a", 0, 0, 0], ["Y", "4b", 0.5, 0.5, 0.5], ["Cu", "4c", 0.25, 0.25, 0.25], ["Ag", "4d", 0.75, 0.75, 0.75]], "relaxed_in": "r²SCAN", "starting_structure": "a calculated one from the Alexandria database"}, "values": {"plasma_frequency_eV": 5.56, "rms_fermi_velocity_1e5_m_per_s": 5.91, "resistivity_times_mean_free_path_1e-16_ohm_m2": 9.96}, "ground_state": {"method": "r²SCAN", "program": "dft", "energy_above_hull_meV_per_atom": 100, "magnetic_order": "none"}, "notes_on_the_results": {"notes": ["On their own k-mesh, these sums have 0.77 states per eV and atom at the Fermi level."]}, "run_times": {"this_property": ["r²SCAN single point with band energies, 7 runs (4 atoms, 8×8×8 k-mesh): from 8 s (bands at 35 k-points) to 29 s (bands at 320 k-points) on 4 vCPUs, summing to 1.9 min.", "BoltzTraP2, band interpolation and Boltzmann transport, 4 runs (4 atoms, 3 bands): from 7 s (35 irreducible k-points) to 14 s (511 irreducible k-points) on 4 vCPUs, summing to 37 s.", "Together these used 9.9 vCPU-minutes."]}}